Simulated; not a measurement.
{"formula": "Cr2CoRh", "space_group": "I4/mmm", "property": "plasma frequency and Fermi velocity", "method": {"name": "r²SCAN", "program": "The DFT code and BoltzTraP2 26.3.1", "known_error": "In our tests on 28 metals, its plasma frequencies missed the measured ones by 13% in the median and were mostly too high, most of all in the magnets Fe and FeSn, at 1.7 and 2.6 times the measured."}, "notes": ["BoltzTraP2 interpolated the bands from 2197 irreducible k-points. The sums over the Fermi surface are at 300 K, without spin–orbit coupling, averaged over magnetic domains. The plasma frequency is Drude's, unscreened. All electrons are taken to have one mean free path λ, which isn't calculated. Correlations that make electrons heavier are left out.", "These are the figures of the magnetic order that is given, and can change much with that order.", "The remaining notes are on the crystal's structure and ground state.", "r²SCAN puts the magnetic metals Cr, Fe and Co too low in energy beside many of their compounds, so one that has been made can seem unstable, most of all where that element is among its competing phases.", "r²SCAN can give a metal moments that are too large, or that the real one lacks, and can choose the wrong order.", "r²SCAN's large moments on Cr made several metals' volumes over 5% too large in our tests."], "caution": "The crystal's structure or ground state is in some doubt; see the notes after the results.", "values": {"plasma_frequency_eV": 4.22, "rms_fermi_velocity_1e5_m_per_s": 3.22, "resistivity_times_mean_free_path_1e-16_ohm_m2": 9.48, "lowest_plasma_frequency_eV": 3.87, "highest_plasma_frequency_eV": 4.38, "resistivity_times_mean_free_path_along_best_axis_1e-16_ohm_m2": 8.76, "resistivity_times_mean_free_path_along_worst_axis_1e-16_ohm_m2": 11.3}, "structure": {"cell": {"a": 3.665, "c": 7.692}, "sites": [["Cr", "4d", 0, 0.5, 0.25], ["Co", "2a", 0, 0, 0], ["Rh", "2b", 0, 0, 0.5]], "relaxed_in": "r²SCAN", "starting_structure": "a calculated one from the Alexandria database"}, "ground_state": {"method": "r²SCAN", "program": "dft", "energy_above_hull_meV_per_atom": 113, "magnetic_order": "antiferromagnetic"}, "notes_on_the_results": {"notes": ["The plasma frequency is 4.38 eV in the ab plane and 3.87 along c, with a root mean square of 4.22. On their own k-mesh, these sums have 0.85 states per eV and atom at the Fermi level.", "The resistivity times λ is 8.76 × 10⁻¹⁶ Ω m² in the ab plane and 11.3 along c, with a harmonic mean of 9.48.", "The remaining notes are on the crystal's structure and ground state.", "In its magnetic order, a distortion strains the crystal by up to 0.8%, which is averaged out in the structure that is given."]}, "run_times": {"this_property": ["r²SCAN single point with band energies, 11 runs (8 atoms, 880 k-points, spin-polarised): from 20 s (bands at 140 k-points) to 2.1 min (bands at 550 k-points) on 16 vCPUs (Intel Xeon), summing to 9.0 min.", "BoltzTraP2, band interpolation and Boltzmann transport, 4 runs (8 atoms, 18 bands): from 7 s (140 irreducible k-points) to 31 s (2,197 irreducible k-points) on 4 vCPUs (Intel Xeon), summing to 55 s.", "Together these used 2.5 vCPU-hours."]}}